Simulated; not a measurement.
{"formula": "SbP5O14", "space_group": "Pnma", "property": "point defect", "of": {"defect": "O vacancy", "site": ["O", "8d", 0.1248, 0.5026, 0.6755]}, "method": {"name": "r²SCAN supercell at one k-point, searched from several starting structures in PBEsol, corrected for its size, and set against HSE06's band edges", "program": "VASP 6.6.1, with our DFT code for the band edges and the permittivity, and pydefect 0.10.1 for the correction", "known_error": "Seven anion vacancies' levels were 0.6 eV from measured ones on average; formation energies were 0.5 eV off for Schottky and Frenkel pairs, nearly all in halides, and a like calculation of neutral oxygen vacancies was 0.8 eV off."}, "notes": ["The remaining notes are on the crystal's structure and ground state.", "The gap in r²SCAN is typically 20 to 30% too narrow, by our tests.", "With spin–orbit coupling a gap in r²SCAN is usually too narrow, so it needn't be nearer the real one than the gap without."], "caution": "Some of these results are doubtful; see the notes after them.", "structure": {"cell": {"a": 8.739, "b": 12.884, "c": 9.117}, "sites": [["Sb", "4c", 0.0207, 0.25, 0.083], ["P", "4c", 0.435, 0.25, 0.0056], ["P", "8d", 0.0029, 0.582, 0.2999], ["P", "8d", 0.248, 0.5652, 0.7721], ["O", "4c", 0.2768, 0.25, 0.9492], ["O", "4c", 0.4707, 0.25, 0.165], ["O", "8d", 0.0059, 0.6305, 0.156], ["O", "8d", 0.0296, 0.1536, 0.5641], ["O", "8d", 0.1248, 0.5026, 0.6755], ["O", "8d", 0.1511, 0.1161, 0.1617], ["O", "8d", 0.1559, 0.526, 0.3491], ["O", "8d", 0.1737, 0.6259, 0.8893]], "relaxed_in": "r²SCAN", "starting_structure": "a guess, made by putting other elements into another crystal's structure, and relaxing or resizing it with learned potentials"}, "values": {"host_band_gap_eV": 6.32, "stable_charges": [2, 0, -2], "further_charges_may_be_stable": true, "transition_levels": [{"charges": "+2/0", "above_valence_band_eV": 2.92, "below_conduction_band_eV": 3.41}, {"charges": "0/-2", "above_valence_band_eV": 3.94, "below_conduction_band_eV": 2.38}], "formation_energy_with_fermi_level_at_valence_band_top_eV": {"+2": -4.58, "0": 1.25, "-1": 5.79, "-2": 9.13}, "formation_energy_with_fermi_level_in_mid_gap_eV": 1.25, "growth_for_these_energies": {"favours_the_defect": "most", "chemical_potentials_from_elements_at_0_K_eV": {"O": -2.97}, "in_equilibrium_with": ["elemental P", "solid Sb₂P₄O₁₃ (structure by analogy)"]}, "opposite_growth": {"chemical_potentials_from_elements_at_0_K_eV": {"O": -1.29}, "in_equilibrium_with": ["solid P₂O₅ from the Materials Project", "solid SbP₂O₇ from the Materials Project"], "adds_to_formation_energy_eV": 1.68}}, "ground_state": {"method": "r²SCAN", "program": "our DFT code", "energy_above_hull_meV_per_atom": 0, "magnetic_order": "none"}, "notes_on_the_results": {"notes": ["Charges from +2 to −4 were calculated, in a supercell of 80 atoms whose images lie 8.7 Å apart. There, at one mean-value k-point, away from Γ, VASP relaxed 22 defect structures with PBEsol, and then, with r²SCAN, the best at each charge that the defect held. A relaxation stops, often at its first step in the second functional, once it is predicted to gain under 4 meV more in the first or 8 meV in the second, and that gain is counted. One that runs out of steps may have up to 50 meV left. The size correction (after Kumagai and Oba) uses a static permittivity of 11 to 21 by axis. Of three sites it is on the one that is lowest at a charge of +2, by 1.51 and 2.74 eV in PBEsol. Its other charges were started only there, and on another site its levels may differ. Of the eight sites that O has, only three were calculated.", "Aligned by the mean electrostatic potential, HSE06's valence-band top lies 0.61 eV below r²SCAN's, and its conduction-band bottom 0.30 eV above r²SCAN's, whose gap is 5.41 eV with the supercell's settings. These values leave out spin–orbit coupling, which narrows the ground state's gap by 0.14 eV. Unless it is said below, a deep level stays put while those edges move, so its depth changes by that edge's shift.", "The level (+2/0) takes more than one electron at once (negative U), and there the charge +1 lies 1.05 eV higher. The level (0/−2) takes more than one electron at once (negative U), and there the charge −1 lies 0.60 eV higher.", "At a charge of +2, one P atom nearby moves 1.3 Å away from the site, and then has 4 O at 1.47 to 1.63 Å, while one other P atom moves 0.8 Å away from the site. At a charge of 0, its 2 nearest P (at first 1.58 to 1.61 Å away) move by 0.2 to 0.4 Å inwards. At a charge of −2, one O atom nearby moves 1.0 Å away from the site, and then has 1 P at 1.54 Å. At a charge of −3, with one unpaired electron and 74% of the atoms' spin on one Sb, one O atom nearby moves 1.0 Å away from the site, and then has 1 P at 1.56 Å and 1 Sb at 2.17 Å, while 4 other O atoms move 0.5 to 0.6 Å. At a charge of −4, one Sb atom nearby moves 1.2 Å towards the site, and then has 4 O at 2.25 to 2.51 Å.", "The following capture's numbers are only for information, and aren't settled, since the energy of one of its two charges isn't. At a charge of −3 the defect can capture a hole from the valence-band top, which frees 5.29 eV. The atoms then move, by 7.8 amu^½ Å in mass-weighted distance, and give 1.54 eV to phonons, so the emission peaks at 3.74 eV. Of that relaxation, 0.24 eV is the correction for the cell's size, mostly for the ions' polarisation beyond it. The motion and its forces are only those within the cell. By the forces that set off that motion, the phonons' mean energy is 59 meV, and so the Huang–Rhys factor is 26. That makes the band 0.71 eV wide at half its height in the cold, and 0.79 eV at 300 K. The two states' parabolas cross 2.3 eV up, which is the classical barrier to capture without light. Any error in HSE06's gap passes into these energies.", "At a charge of −3 or −4 the defect has more electrons than its kind usually holds. The extra electrons may be trapped on the host's atoms beside it, and no run shows whether they would be lower if trapped far away.", "A charge more negative than −2 would be unusual for this defect, and isn't counted. Whether a charge more negative than −2 is stable isn't known, since that turns on an energy that this method can't give.", "These numbers aren't settled, and are only for information. With the Fermi level at the valence-band top, the formation energy came out at 14.41 eV at a charge of −3 and 19.98 eV at −4. Counted from the valence-band top, the runs put the level (−2/−3) at 5.29 eV and the level (−3/−4) at 5.57 eV.", "With the Fermi level at the valence-band top, the formation energy is −0.62 eV at a charge of +1. By these runs that charge is never stable.", "O₂ is taken as no richer than at 1000 K and 1 bar, and all else is at 0 K. With the Fermi level less than 2.29 eV above the valence-band top, or less than 1.76 eV below the conduction-band bottom, its energy is below zero, so it would form until it had pushed the Fermi level back.", "Only the nearest neighbours are listed, so longer bonds may be left out. HSE06 often makes so wide a gap too narrow, by a few tenths of an eV or, in the widest, by over 2 eV, so levels may lie further from one edge or both than is given, and one just inside the true gap may be missed. The edges' error also passes into the formation energies of charged states, and of those with a shallow or localised carrier.", "The remaining notes are on the crystal's structure and ground state.", "The ground state's band edges weren't searched for again with spin–orbit coupling, so its gap with that may be too wide."]}, "run_times": {"this_property": ["Our DFT code, r²SCAN single point (80 atoms, 12 k-points): 10 s on 16 vCPUs (AMD EPYC).", "Our DFT code, HSE06 single point with band energies (80 atoms, 4 k-points, bands at 2 k-points): 5.6 min on 32 vCPUs (Intel Xeon).", "Our DFT code, r²SCAN single point with band energies (80 atoms, 24 k-points, bands at 4 k-points): 55 s on 16 vCPUs (Intel Xeon).", "Our DFT code, r²SCAN DFPT Γ-point phonons, permittivity and Born charges with their ground state (80 atoms, 12 k-points, further k-points of its own for the field's response): 4.3 min on 16 vCPUs (AMD EPYC).", "pydefect, finite-size charge corrections, 26 runs: 2 to 4 s each on 4 vCPUs (AMD EPYC), summing to 65 s.", "Its runs, timed or not, include those on the perfect crystal, and any on an element, but not those behind its hull of competing phases."]}}